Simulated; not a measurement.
{"formula": "Fe2PdAl3", "space_group": "P4/mmm", "property": "electron–phonon coupling and superconductivity", "method": {"name": "An attempt at harmonic phonons and their coupling to the electrons by linear response in r²SCAN, without spin–orbit coupling, and then at the isotropic Eliashberg equations, with an assumed μ* of 0.13, the conventional value (arXiv:cond-mat/9604124), which we take at the phonons' root mean square energy", "program": "dft", "known_error": "In our tests on 39 superconductors it gave 0.3 to 5.5 times the measured transition temperature, and typically 1.3 times, on 20 its λ was typically 1.5 times the value inferred from experiment, and a few metals that hardly superconduct, or don't, got transitions of up to 12 K."}, "notes": ["With an eighth of the points on the mesh for the Fermi surface, λ comes out within 1%. The full mesh's density of states is within 3% of the converged one. The phonons' own mesh wasn't refined. At q = (0, 0, 0.5), q = (0.5, 0, 0.5) and q = (0.5, 0.5, 0.5) in the reciprocal axes of the cell that is given, where a distortion would double the primitive cell, the phonons are merely interpolated, so an instability there could be missed.", "The remaining notes are on the crystal's structure and ground state.", "r²SCAN puts the magnetic metals Cr, Fe and Co too low in energy beside many of their compounds, so one that has been made can seem unstable, most of all where that element is among its competing phases.", "r²SCAN can give a metal moments that are too large, or that the real one lacks, and can choose the wrong order."], "caution": "Some of these results are doubtful; see the notes after them.", "values": {"electron_phonon_coupling_lambda": null, "superconducting_temperature_K": null}, "structure": {"cell": {"a": 2.971, "c": 8.757}, "sites": [["Fe", "2g", 0, 0, 0.3429], ["Pd", "1a", 0, 0, 0], ["Al", "1d", 0.5, 0.5, 0.5], ["Al", "2h", 0.5, 0.5, 0.1839]], "relaxed_in": "r²SCAN", "starting_structure": "a calculated one from the Alexandria database"}, "ground_state": {"method": "r²SCAN", "program": "dft", "energy_above_hull_meV_per_atom": 49, "magnetic_order": "antiferromagnetic"}, "notes_on_the_results": {"notes": ["No value is given. The ground state has moments, which a run in PBEsol didn't keep, and this calculation is of the crystal without them.", "The run's numbers follow all the same. They may be far off.", "The DFT code relaxed the crystal again in r²SCAN, where its volume is 4.4% smaller and its cell's proportions change by 2%. Linear response gave its harmonic phonons and their coupling to the electrons, on a mesh that stands for a supercell 12 Å wide. The electrons' smearing of 0.4 eV, with which the phonons were calculated, can hide a weak charge-density wave. For the sums over the Fermi surface, the phonons and their coupling were interpolated onto a much denser mesh.", "Coupling: λ = 0.19, with 0.68 states per eV per atom at r²SCAN's Fermi level. The phonons that couple have a logarithmic mean of 24.6 meV and a root mean square of 28.8 meV, so λ⟨ω²⟩ = 156 meV². That product goes inversely as the mass of the atoms that move, so it weighs light atoms most, and compares the strength of scattering only between crystals of like masses. The highest phonon is 50.3 meV.", "Phonons under 24.9 meV give half of λ. By wavevector, the 34% of the zone that couples most strongly gives half. The three lowest of the 18 branches give 21%. By the atoms that move, Fe gives 0.09, Pd gives 0.03 and Al gives 0.07.", "Transition: the isotropic Eliashberg equations give none down to 0.1 K with an assumed repulsion of μ* = 0.13, or even 0.10.", "The coupling makes the electrons 1 + λ = 1.19 times as heavy, and with that their heat capacity over the temperature is γ = 11.34 mJ/(mol K²) per formula unit. The bands alone give a plasma energy of E = 4.2 eV and a Fermi speed of v = 0.35 × 10⁶ m/s, in the mean over directions. With no isotropic transition, no gap, penetration depth or coherence length is given."]}, "run_times": {"this_property": ["r²SCAN single point, 2 runs (6 atoms): 6 s (128 k-points) and 10 s (1,152 k-points) on 4 vCPUs (Intel Xeon).", "r²SCAN relaxation (6 atoms, 486 k-points, 6 steps): 12 s on 4 vCPUs (Intel Xeon).", "r²SCAN DFPT electron–phonon coupling with its ground state, Boltzmann resistivity and Eliashberg equations (6 atoms, 432 k-points, 16-point q-mesh, 16,000-point fine k- and q-mesh): 48 min on 16 vCPUs (Intel Xeon).", "Together these used 13 vCPU-hours."]}}